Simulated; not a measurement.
{"formula": "Be2Ge2AsP3", "space_group": "C2", "property": "orbital make-up of the electronic states", "method": {"name": "r²SCAN, with Löwdin's projections of the states", "program": "our DFT code", "known_error": "In our tests on 61 crystals, our DFT code and VASP agreed within 0.05 eV on a centre and 1 point on a share nine times in ten, but another choice of orbitals often changes a share by 10 to 60% of itself, and typically moves a centre by 0.1 eV, or by 0.3 for an early metal's d and 0.7 for a metal's p."}, "notes": ["Our DFT code projects the states on free atoms' orbitals, made orthogonal by Löwdin's method, and our own script averages over energy, so counts and shares are approximate.", "A shell's centre is the mean energy of the middle 80% of its filled states, over all its element's atoms, and its marks are the means around their 10% and 90% points. Its count includes its share of the bonds, so a formally empty shell has one too.", "Energies are from the valence-band top, and states are counted down to −17 eV. A shell may have gaps between its marks, so its centre is a mean and needn't be a level. Weight in a distant band can pull a mark far out, and the centre too.", "The shares of the highest filled and the lowest empty state are means over any states that are degenerate with them. Those within 0.3 eV can differ, since a flatter band nearby can outweigh that state.", "The rest of the states lies in shells that aren't named, such as most elements' outer s, or in no orbital, as between the atoms."], "values": {"filled_shells": {"Ge 4s": {"electrons_per_atom": 1.3, "centre_eV": -9.57, "lower_mark_eV": -13.2, "upper_mark_eV": -5.5}, "Ge 4p": {"electrons_per_atom": 2.4, "centre_eV": null, "lower_mark_eV": null, "upper_mark_eV": -1.8}, "As 4s": {"electrons_per_atom": 1.4, "centre_eV": -11.06, "lower_mark_eV": -13.1, "upper_mark_eV": -6.2}, "As 4p": {"electrons_per_atom": 3.5, "centre_eV": -3.1, "lower_mark_eV": -6.8, "upper_mark_eV": -1.1}, "P 3p": {"electrons_per_atom": 3.6, "centre_eV": -3.41, "lower_mark_eV": -7.0, "upper_mark_eV": -1.3}}, "shares_within_0.3_eV_of_the_valence_band_top_percent": {"P 3p": 55, "As 4p": 22, "Ge 4p": 9, "the rest": 14}, "shares_within_0.3_eV_of_the_conduction_band_bottom_percent": {"P 3p": 32, "Ge 4s": 24, "As 4p": 11, "Ge 4p": 10, "As 4s": 2, "the rest": 20}, "shares_of_the_highest_filled_state_percent": {"P 3p": 50, "As 4p": 30, "Ge 4p": 7, "the rest": 14}, "shares_of_the_lowest_empty_state_percent": {"P 3p": 37, "Ge 4s": 28, "As 4p": 10, "Ge 4p": 6, "As 4s": 2, "the rest": 17}}, "structure": {"cell": {"a": 11.728, "b": 5.24, "c": 5.245, "beta": 116.52}, "sites": [["Be", "4c", 0.1283, 0, 0.87], ["Ge", "4c", 0.1265, 0.5129, 0.3815], ["As", "2a", 0, 0.2268, 0], ["P", "2b", 0, 0.7833, 0.5], ["P", "4c", 0.25, 0.2571, 0.7737]], "relaxed_in": "r²SCAN", "starting_structure": "a calculated one from the Open Quantum Materials Database"}, "ground_state": {"method": "r²SCAN", "program": "our DFT code", "energy_above_hull_meV_per_atom": 4, "magnetic_order": "none"}, "notes_on_the_results": {"notes": ["Part of Ge 4p lies far down, among the s bands, which pull its lower mark down to −11.2 eV, and can pull its centre too, which comes out at −4.82 eV, so neither is given as a value.", "The remaining notes are on the crystal's structure and ground state.", "At its size, the gap in r²SCAN is typically 20 to 40% too narrow, by our tests, and can be under half the real one."]}, "run_times": {"this_property": ["Our DFT code, r²SCAN single point with density of states (8 atoms, 6×6×6 k-mesh, 12×12×12 k-mesh for the density of states): 35 s on 16 vCPUs (AMD EPYC)."]}}